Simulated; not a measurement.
{"film": "amorphous In–Zn oxide (In:Zn = 1:1)", "defect": "one N in place of an O", "series": "N atoms in place of O in amorphous In–Zn oxide (In:Zn = 1:1), from site to site", "method": "Plane-wave PAW DFT in our DFT code, at the one k-point (¼, ¼, ¼) and at the film's own fixed lattice. r²SCAN found the structures, with the middle of a smooth cutoff at 330 eV in the searches and then at 540 eV. HSE06, DD-PBE0 and HISS are single points at those structures, at 510 eV. DD-PBE0 has 1/ε∞ = 0.248 of exact exchange, by the film's calculated ε∞, and HISS is a double range-separated hybrid. An even number of electrons was relaxed without spin, and then tested for a lower magnetic state in r²SCAN, but not in the hybrids. \"HSE06, relaxed\" is no single point, but has each structure converged again in HSE06. At each charge DFT relaxed starting structures about the site. Where a first round of those gave a form of the wanted sort, with an even number of electrons, a learned potential proposed more. The lowest form of that sort was taken, which needn't be the lowest in the cell. Where hops were searched, it then settled, step by step, into any lower minimum that it reaches with its charge kept, either over less than 0.2 eV or, if that minimum is no hop away, by a way no higher than its lowest hop. The film wasn't annealed about it. At −1 it's the ion N³⁻ at the chosen O's site, or within 2.5 Å of it. At 0 that N has one hole, and at +1 it's bonded to a neighbouring O, wherever the two then lie. A lone N with two holes, or one that is bonded to several O, wasn't searched. A single hole counts as trapped if two atoms have at least 0.45 of its spin in r²SCAN, by Hirshfeld's moments. r²SCAN tends to spread a hole, and to distort the film too little about it. It may find none where a hybrid would, and the hybrids' single points may bind one too weakly. That, or a missed form, would make the correlation energy U too low. A formation energy has the Fermi level at the same method's conduction edge, counts N from ½N₂ and O from ½O₂ at rest, and has Kumagai and Oba's correction for a charge's images. A level (q/q′) is the Fermi level at which those charges' lowest forms tie. Unless they say otherwise, levels are counted from the same method's conduction edge in the perfect cell, with its atoms at rest, so a positive one is in the band. The valence edge is that cell's highest filled level, and a level under it means that the holes would rather be in the band. Two charges' forms may lie at different places, and what is calculated from both then includes the energy of that move. The edges are from a 2×2×2 mesh through Γ. Electrons that spread over more than a quarter of the atoms are the band's, and give no value. Atoms' charges and spins, lengths and harmonic wavenumbers are r²SCAN's, the last with all but the defect's own atoms held. A free energy adds the ideal gases, those atoms' modes and an O₂'s spin states, less the chosen O's three modes for each O of the film that those atoms include or replace, and no other change in the film's vibrations or edges. To see whether the glass itself had relaxed, each of r²SCAN's forms was undone and relaxed, which can miss a gain. A form one hop away wasn't, and may include one. It's the end of a hop that was recorded, and others may end lower. In, Ga and Zn count as bonded to O, F or N within 2.65, 2.35 and 2.5 Å, and to Cl within 0.35 more. Two anions are bonded within 2.1 Å, or 2.3 with Cl. A metal's count of O leaves out an added O₂. Its bond to O is broken or made if it passes that length by 0.15 Å on both sides. Coordinates are in Å from the middle of the defect's anions, or from the O that has most of a lone hole, as are a form's distances to the chosen site and to other forms. The film's change leaves out any atom that is added or taken out, with its bonds.", "film's_making": "The film is modelled by 7 cubic, periodic and stoichiometric cells of 162 atoms, with no surface and no hydrogen of their own. A learned potential cooled each from a melt, at 10 K/ps from 1,900 to 700 K, at no pressure. 5 more of this film's cells were dropped for beginning to crystallise. r²SCAN relaxed the cells to zero pressure, though a cube keeps a shear stress of about 1 GPa, and aged them: it put a vacancy (neutral, and +2) or a proton at each O, or a hydride beside each metal atom, relaxed, undid that and relaxed again, and kept any form that was over 0.04 eV lower with no O–O or metal–metal bond. A wider search can still find lower ones. A sputtered or ALD film isn't made so, and its structure may differ.", "known_errors": "At 30 sites of ten such defects in three compositions, r²SCAN's search was repeated with up to twice the starts and other random shakes. Of their 55 forms, 51 kept their energy within 0.05 eV. The other four differed by 0.3 to 0.5 eV (20 to 35% of r²SCAN's mean gap), two each way, so a search can miss a lower form. In cells four times as large, relaxed again in r²SCAN at the lower cutoff and with no new search, 55 formation energies moved by 0.13 eV, and 39 levels by 0.12 (root mean squares; both about 9% of that gap). Those of charged added O, of two holes and of two trapped electrons moved by up to 0.5. At the same structures, 16 r²SCAN levels differed in VASP by 0.04 eV, and 47 formation energies by 0.08 (root mean squares; 3 and 6% of that gap). From each method's conduction edge, 27 two-electron levels of added O, and of N, F or Cl in an O's place, lay on average 0.60 eV higher in r²SCAN than in the RPA with G₀W₀'s edge, and 0.42 higher in HSE06 (20 and 14% of G₀W₀'s gap). DD-PBE0's and HISS's differed from the RPA's by 2 and 4% of it (root mean squares).", "lab_check": "No energy or level of this defect in an amorphous film was compared with a measurement, so those and their trends with composition are unchecked. In crystals, the enthalpies of making Zn₃N₂, GaN and InN from their metals' oxides and N₂, with O₂ given off, were compared with measured ones, at 298 K and with r²SCAN's harmonic modes. HSE06's were 8% too low (0.39 eV for each N; a root mean square), which misses our bar of 0.2 eV, DD-PBE0's 8%, r²SCAN's 6% and HISS's 3%. HSE06's changes between metals were off by 22% of the measured changes, within our bar of 50%. In crystalline ZnO, the (0/−1) level's depth under the conduction edge was compared with a measured optical threshold. HSE06's was 45% too shallow (0.95 eV), which misses our bar of 0.3 eV, r²SCAN's 72%, DD-PBE0's 30% and HISS's 27%, though a threshold can overstate a level's depth. There HSE06 puts most of the neutral form's hole on N, as is observed. The level's change between oxides is unchecked. HSE06's gap of amorphous InGaZnO₄ is 21% under measured ones, and DD-PBE0's and HISS's are 8 to 9% over.", "cell": {"atoms": "In36 Zn36 O90", "side_Å": 12.79, "film's_density_g/cm³": 6.32}, "site": "cell 5, site 105 (InZn2), an O that was chosen at random, apart from its cell's others", "that_O_in_the_perfect_film": {"its_metals_(and_how_many_O_each_has)": "Zn at 1.87 Å (4 O), Zn at 1.95 Å (4 O), In at 2.03 Å (5 O)", "Bader_charge_e": -1.24, "electron's_potential_energy_over_the_mean_at_O_eV": 0.32, "atoms_within_3.5_Å_of_it_xyz": "O 0.00 0.00 0.00; Zn -1.40 -0.45 -1.16; Zn 0.64 1.81 0.36; In -0.37 -0.97 1.75; O 0.93 1.15 2.26; O -1.70 1.19 -2.09; O 1.98 -2.30 -0.83; O -3.23 -0.50 -0.10; O -0.73 3.25 0.00; Zn 3.18 -0.96 -0.34; O -1.93 -2.14 -1.84; O 0.84 -2.57 2.18; Zn -2.37 2.46 -0.76"}, "cell's_gap_eV": {"r²SCAN": 0.99, "HSE06": 2.07, "DD-PBE0": 2.74, "HISS": 2.95, "HSE06, relaxed": 2.12}, "calculated_static_permittivity_in_the_correction": 14.6, "charges": [{"charge": "+1", "starting_structures": "33", "it_is": "N bonded to an O", "bonds": ["O–N at 1.513 Å"], "its_anions": [{"atom": "O", "its_metals_(and_how_many_O_each_has)": "In at 2.12 Å (6 O), In at 2.26 Å (5 O)", "Bader_charge_e": -0.89}, {"atom": "N", "its_metals_(and_how_many_O_each_has)": "Zn at 1.96 Å (3 O), In at 2.14 Å (3 O), Zn at 2.15 Å (3 O)", "Bader_charge_e": -0.8}], "from_the_chosen_site_Å": 1.82, "film's_change": {"furthest_move": "Zn by 0.84 Å", "move_over_0.5_Å": "5 Zn, 3 O and 1 In", "bonds_broken": "1 In–O and 6 Zn–O", "bonds_made": "1 In–O and 6 Zn–O"}, "atoms_within_3.5_Å_xyz": "O 0.15 0.35 0.65; N -0.15 -0.35 -0.65; Zn -0.51 1.20 -1.80; In -1.51 -1.83 0.10; In 2.12 0.14 1.42; Zn 1.53 -1.29 -1.61; In -1.17 0.79 2.44; O 2.82 -0.29 -0.51; O -2.00 -0.99 1.90; O -0.11 -3.26 0.72; O 2.38 2.30 0.50; O 1.20 2.13 -2.37", "its_own_atoms'_wavenumbers_cm⁻¹": [743, 612, 506, 412, 287, 222], "highest_filled_Kohn–Sham_level,_where_it's_over_the_valence_edge_and_lies_at_the_defect,_from_the_conduction_edge_eV": {"r²SCAN": -0.65, "HSE06": -1.63, "DD-PBE0": -2.3, "HISS": -2.49, "HSE06, relaxed": -1.64}, "formation_energy_eV": {"r²SCAN": 4.89, "HSE06": 4.95, "DD-PBE0": 5.26, "HISS": 5.62, "HSE06, relaxed": 4.95}, "of_which_the_images'_correction_in_r²SCAN_eV": 0.12, "to_add_for_a_free_energy_eV": {"against": "1 bar of N₂ and 0.2 bar of O₂"}}, {"charge": "0", "starting_structures": "8, of which 1 shared their charge with a band, or had no bond to hold it", "its_anions": [{"atom": "N", "its_metals_(and_how_many_O_each_has)": "Zn at 1.89 Å (3 O), Zn at 1.97 Å (3 O), In at 2.09 Å (3 O)", "Bader_charge_e": -1.07, "spin": 0.78}], "atoms_with_at_least_0.1_of_the_hole's_spin": [{"atom": "N", "its_metals_(and_how_many_O_each_has)": "Zn at 1.89 Å (3 O), Zn at 1.97 Å (3 O), In at 2.09 Å (3 O)", "Bader_charge_e": -1.07, "spin": 0.78, "is_the_defect's_own_atom": true}], "from_the_chosen_site_Å": 0.05, "film's_change": {"furthest_move": "O by 0.35 Å"}, "atoms_within_3.5_Å_xyz": "N 0.00 0.00 0.00; Zn -1.35 -0.53 -1.22; Zn 0.72 1.80 0.33; In -0.50 -1.15 1.67; O 1.06 1.44 2.28; O -1.71 1.13 -2.14; O 1.96 -2.30 -0.83; O -3.19 -0.55 -0.12; O -0.71 3.20 -0.03; Zn 3.21 -0.98 -0.37; Zn -2.34 2.40 -0.80; O -1.94 -2.18 -1.90", "formation_energy_eV": {"r²SCAN": 4.29, "HSE06": 4.4, "DD-PBE0": 4.41, "HISS": 4.45, "HSE06, relaxed": 4.4}}, {"charge": "−1", "starting_structures": "25", "it_is": "a nitride ion", "its_anions": [{"atom": "N", "its_metals_(and_how_many_O_each_has)": "Zn at 1.92 Å (3 O), Zn at 1.95 Å (3 O), Zn at 2.00 Å (3 O), In at 2.09 Å (3 O)", "Bader_charge_e": -1.47}], "from_the_chosen_site_Å": 0.3, "film's_change": {"furthest_move": "Zn by 1.06 Å", "move_over_0.5_Å": "1 Zn and 1 O", "bonds_broken": "2 Zn–O"}, "atoms_within_3.5_Å_xyz": "N 0.00 0.00 0.00; Zn -1.53 -0.41 -1.08; Zn 0.30 1.88 0.42; Zn 1.91 -0.50 -0.36; In -0.72 -1.08 1.64; O 0.76 1.66 2.41; O 1.76 -2.36 -0.76; O -2.00 1.19 -2.06; O 3.06 0.45 1.02; O 1.78 2.81 -0.76; O -1.06 3.30 0.04; O 0.57 -2.62 2.22", "its_own_atoms'_wavenumbers_cm⁻¹": [614, 537, 486], "highest_filled_Kohn–Sham_level,_where_it's_over_the_valence_edge_and_lies_at_the_defect,_from_the_conduction_edge_eV": {"r²SCAN": -0.36, "HSE06": -1.3, "DD-PBE0": -1.96, "HISS": -2.07}, "formation_energy_eV": {"r²SCAN": 4.32, "HSE06": 4.14, "DD-PBE0": 3.86, "HISS": 3.92}, "of_which_the_images'_correction_in_r²SCAN_eV": 0.09, "to_add_for_a_free_energy_eV": {"against": "1 bar of N₂ and 0.2 bar of O₂", "100 °C": -0.05}}], "between_the_charges'_forms_in_r²SCAN_Å": {"+1 and 0": 1.8, "+1 and −1": 1.8, "0 and −1": 0.3}, "levels_from_the_conduction_edge_eV": {"(+1/−1)": {"r²SCAN": -0.29, "HSE06": -0.4, "DD-PBE0": -0.7, "HISS": -0.85}, "(+1/0)": {"r²SCAN": -0.6, "HSE06": -0.55, "DD-PBE0": -0.86, "HISS": -1.16, "HSE06, relaxed": -0.55}, "(0/−1)": {"r²SCAN": 0.03, "HSE06": -0.26, "DD-PBE0": -0.55, "HISS": -0.53}}, "those_levels_over_the_valence_edge_eV": {"(+1/−1)": {"r²SCAN": 0.71, "HSE06": 1.67, "DD-PBE0": 2.03, "HISS": 2.11}, "(+1/0)": {"r²SCAN": 0.39, "HSE06": 1.52, "DD-PBE0": 1.88, "HISS": 1.79, "HSE06, relaxed": 1.57}, "(0/−1)": {"r²SCAN": 1.02, "HSE06": 1.81, "DD-PBE0": 2.19, "HISS": 2.42}}, "correlation_energy_U,_the_second_electron's_level_less_the_first's_eV": {"r²SCAN": 0.62, "HSE06": 0.29, "DD-PBE0": 0.31, "HISS": 0.63}, "stablest_of_these_charges_at_the_conduction_edge,_before_any_hop": {"r²SCAN": "0", "HSE06": "−1", "DD-PBE0": "−1", "HISS": "−1"}, "those_methods_agree_on_it": false, "formation_energy_of_this_site's_bare_vacancy,_before_any_settling_elsewhere,_by_charge_eV": {"+2": {"r²SCAN": 2.43, "HSE06": 2.7, "DD-PBE0": 3.31, "HISS": 3.9, "HSE06, relaxed": 2.76}, "0": {"r²SCAN": 2.72, "HSE06": 2.53, "DD-PBE0": 2.53, "HISS": 2.86}}, "energy_of_filling_it_from_½N₂,_with_electrons_at_the_conduction_edge_eV": {"from charge 0 to −1": {"r²SCAN": 1.6, "HSE06": 1.62, "DD-PBE0": 1.33, "HISS": 1.06}, "from charge +2 to −1": {"r²SCAN": 1.89, "HSE06": 1.44, "DD-PBE0": 0.55, "HISS": 0.03}}, "notes": ["At charge −1, relaxing in HSE06 led to another structure, with a move of 0.8 Å, so that has no value."], "note_on_the_runs": "A run of rough relaxations has up to four, with the time of all and the steps of the longest.", "run_times": ["rough r²SCAN relaxations of a search, in our DFT code, 33 runs (162 atoms): 90 to 1,868 s each on 4 vCPUs (AMD EPYC, Intel Xeon).", "relaxations with a learned potential, and not DFT, 2 runs (162 atoms): 6 s each on one shared H100.", "r²SCAN relaxation and single point, in our DFT code, 3 runs (162 atoms): 191 to 577 s each on 8 vCPUs (AMD EPYC, Intel Xeon).", "single points in HSE06, DD-PBE0, HISS, with the search for lower states, in our DFT code, 3 runs (162 atoms): 42 to 85 s each on one H100.", "HSE06 relaxation and single point, in our DFT code, 3 runs (162 atoms): 27 to 45 s each on one H100.", "r²SCAN force constants by finite differences, in our DFT code, 3 runs (162 atoms): 225 to 396 s each on 8 vCPUs (AMD EPYC).", "the molecule N₂ in each method, with its modes, in our DFT code (2 atoms): 198 s on 8 vCPUs (Intel Xeon).", "the molecule O₂ in each method, in our DFT code (2 atoms): 44 s on one H200.", "rough r²SCAN relaxations of a search, in our DFT code (162 atoms): 44 s on 8 vCPUs (AMD EPYC).", "r²SCAN relaxation and single point, in our DFT code (162 atoms): 14 s on one H200.", "single points in HSE06, DD-PBE0, HISS, with the search for lower states, in our DFT code (162 atoms): 38 s on one H200.", "HSE06 relaxation and single point, in our DFT code (162 atoms): 26 s on one H200.", "single points in r²SCAN, HSE06, DD-PBE0, HISS, with the search for lower states, in our DFT code (162 atoms): 119 s on one H200.", "single points in HSE06, with the search for lower states, in our DFT code (162 atoms): 34 s on one H200."]}